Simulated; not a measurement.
{"formula": "BaSnO3", "space_group": "Pm-3m", "property": "an insulator's gap by self-consistent GW, the same whatever the starting functional", "method": {"name": "QSGW, starting from the crystal as relaxed in r²SCAN", "program": "VASP 6.6.1; our DFT code", "as_run": ["QSGW, by VASP on top of our DFT code's G₀W₀, on the structure that r²SCAN relaxed in our DFT code, without spin–orbit coupling or phonons. Starting from HSE06, the levels and orbitals are iterated in both G and the screening."], "by_quantity": ["band gap, least direct gap: QSGW"], "in_general": "Quasiparticle self-consistent GW iterates the levels and orbitals until they reproduce themselves, so it doesn't depend on the starting functional. Its screening lacks the attraction between electrons and holes and is too weak, so its gaps were 0.55 eV wider than measured ones on average over 154 crystals (Großmann and colleagues, 2025). Spin–orbit coupling and phonons, which both narrow gaps, are left out. Our DFT code calculates the first step and VASP the further cycles. Our own scripts extrapolate the first step in plane waves and k-points, add the cycles' change, corrected for their coarse mesh, and interpolate onto denser bands."}, "notes": ["QSGW, by VASP on top of our DFT code's G₀W₀, on the structure that r²SCAN relaxed in our DFT code, without spin–orbit coupling or phonons. Starting from HSE06, the levels and orbitals are iterated in both G and the screening.", "Spin–orbit coupling on Sn can narrow the gap by tenths of an eV or more where its p or d states form a band edge, above all a degenerate one."], "structure": {"cell": {"a": 4.131}, "sites": [["Ba", "1a", 0, 0, 0], ["Sn", "1b", 0.5, 0.5, 0.5], ["O", "3c", 0, 0.5, 0.5]], "relaxed_in": "r²SCAN", "starting_structure": "a measured one from the Crystallography Open Database"}, "values": {"band_gap_by_QSGW_in_eV": 4.21, "least_direct_gap_by_QSGW_in_eV": 4.62}, "notes_on_the_results": {"notes": ["Band gap by QSGW: 4.21 eV, indirect, from R to Γ. The least direct gap is 4.62 eV, at Γ.", "Between the two edge states HSE06 gives a gap of 2.51 eV, one step of GW from it gives 3.42 and QSGW gives 4.21."], "on_the_method": {"caveats": ["The numerical error is about ±0.11 eV, its largest part from the cycles' basis."], "uncertainty_of_the_calculation": {"band gap": "0.11 eV"}}}, "run_times": {"this_calculation": ["Our DFT code, G₀W₀@HSE06 quasiparticle energies with their ground state, 2 runs (5 atoms, 181 bands, 100 eV screening cutoff): 2.7 min (32 k-points) and 3.6 min (128 k-points) on 4 vCPUs (Intel Xeon).", "Our DFT code, G₀W₀@r²SCAN quasiparticle energies with their ground state, 4 runs (5 atoms, 2×2×2 k-mesh): from 12 s (181 bands, 100 eV screening cutoff) to 10 min (1,306 bands, 400 eV screening cutoff) on 4 vCPUs (Intel Xeon), summing to 14 min.", "Our DFT code, r²SCAN single point with band energies (5 atoms, 128 k-points, bands at 10 k-points): 2 s on 4 vCPUs (Intel Xeon)."]}}